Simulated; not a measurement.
{"material": "amorphous SiO₂/largely crystalline HfO₂ with an oxide layer of 50% Be and 50% Ra", "family": "dipole layers between amorphous silica and largely crystalline hafnia", "design": {"dopant": "Ra", "codopant": "Be", "share": 50}, "added_cations_1e14_per_cm2": {"Be": 3.63, "Ra": 3.63}, "method": "Learned potentials made this structure. NEP89 quenched the two films, and PET-MAD relaxed them, and then, with every mass set to 25 u, melted the middle of the stack at 5000 K, held it at 3200 K for 4.5 ps, cooled it to 1400 K in 9 ps and then to 100 K, and relaxed it. r²SCAN at 500 eV (PAW, Γ point, dipole correction) then relaxed it for up to 12 steps, towards 0.12 eV/Å. Atoms tagged 0 stayed where the potentials put them, and those tagged 2 moved as one body. The undoped stacks' and crystalline oxides' values were calculated beforehand in the DFT code, with the same PAW files. A threshold shift is the vacuum step of a blank, which is the same stack with a layer of HfO₂, less this stack's.", "check_against_measurements": "This method missed its check: for six elements, differences between mean shifts were 0.32 V off, where 0.25 was allowed and predicting no change gives 0.44. That supports a large change's direction, and not its size. The other quantities are unchecked. No measured shift was compared for Be. No measured shift was compared for Ra.", "limits": "There is no silicon channel, gate metal or fixed charge, and the layer was put at the interface by hand. The potentials have no explicit long-range electrostatics. PET-MAD's energies favour large dipoles more than r²SCAN's do, so it probably exaggerates differences between layers. The slab's free faces can set its gap. The melt's height is fixed by an assumed volume for each oxide, which the added thickness mostly repeats.", "note": "This is one small glass. Its step scatters from glass to glass by 0.6 to 1.2 V, depending on the layer, so only the mean of many is a prediction. A state's shares are as the DFT code divides it among the atoms, and another division would give other shares.", "zero_of_the_shifts": "The blank only adds HfO₂ to HfO₂, which should shift nothing, yet its vacuum step lies 0.26 ± 0.05 V from that of the stack with no layer, for an unknown cause. So the zero of these shifts is unsure by about that much, and those from the blank were mostly more negative than the measured ones.", "threshold_shift_of_all_cells_V": {"mean": -0.628, "standard_error": 0.077, "cells": 128, "mean_from_the_stack_with_no_layer": -0.363}, "r2SCAN": {"vacuum_step_hafnia_less_silica_eV": -1.102, "slab_gap_eV": 3.633, "highest_filled_state_shares": {"Si": 0.0, "O": 0.93, "Hf": 0.05, "Ra": 0.02, "Be": 0.0}, "lowest_empty_state_shares": {"Si": 0.0, "O": 0.4, "Hf": 0.6, "Ra": 0.0, "Be": 0.0}, "threshold_shift_V": -0.165, "largest_force_left_eV_per_angstrom": 0.067, "dopants": {"Be": {"effective_coordination_number": 2.74, "oxygen_bond_angstrom": 1.52, "share_of_its_oxygens_on_Si": 0.64, "share_of_its_oxygens_on_Hf": 0.36}, "Ra": {"effective_coordination_number": 6.13, "oxygen_bond_angstrom": 2.803, "share_of_its_oxygens_on_Si": 0.5, "share_of_its_oxygens_on_Hf": 0.59}}, "Si_O_Si_bridges": 42, "oxygens_on_one_Si": 12, "O_O_bonds": 0}, "structure_from_the_learned_potentials": {"cell_angstrom": [10.5, 10.5, 29.0], "elements": "Si O Si O O O O O O Si O O Si O O O Si O O O Si O O O Si O O O O O Si O Si Si Si Si Si Si O O O O O Si Si O O O Si O O Si O Si Si O O Si O Si O O O O Si O O O O O Si O O O O Hf O O O O Hf O O Hf O Hf Hf O O O O O Hf O Hf O Hf O Hf Hf Hf O Hf O Hf O Hf O Hf O O Hf O O Hf O Hf O O O O O O Hf Hf Hf Hf O O O O Hf O O O O O O O O O Hf O O O Ra Be O O Be O Be Ra Ra Be O O Ra O O", "tags": "1101011001111011100000001111101011110001110010010010100110011011100100011222211212221212111121121112121222112221121122111211122112222222111122121111111111111111", "positions_angstrom": [[7.687, 2.811, 11.99], [8.43, 0.484, 15.177], [9.562, 9.841, 6.613], [7.046, 6.411, 13.381], [8.583, 8.67, 6.005], [7.9, 4.47, 11.851], [9.925, 3.967, 14.68], [3.155, 3.699, 8.168], [9.185, 4.072, 5.909], [2.595, 6.602, 11.01], [1.111, 9.612, 9.878], [10.316, 8.732, 12.16], [7.821, 7.986, 9.802], [2.905, 9.26, 7.901], [3.382, 8.287, 10.288], [5.575, 3.367, 9.867], [2.708, 9.578, 9.501], [1.441, 1.63, 7.604], [7.373, 2.01, 6.088], [2.531, 6.176, 7.618], [7.741, 3.559, 6.54], [5.068, 5.57, 7.898], [2.299, 7.861, 5.678], [6.284, 1.317, 8.359], [10.322, 2.728, 13.699], [1.389, 3.11, 9.959], [9.422, 8.025, 9.759], [3.5, 3.015, 11.496], [7.068, 0.512, 12.705], [8.574, 0.166, 7.63], [6.682, 9.537, 12.108], [7.752, 3.458, 8.195], [2.296, 1.057, 14.325], [6.854, 2.576, 9.224], [5.064, 3.594, 11.389], [7.266, 10.469, 14.271], [7.122, 0.737, 7.103], [2.515, 6.272, 6.001], [0.587, 4.054, 7.624], [0.707, 1.588, 14.492], [8.892, 2.362, 12.985], [3.47, 5.668, 9.985], [2.121, 0.061, 5.7], [1.067, 1.28, 6.035], [6.845, 5.738, 11.939], [4.037, 5.784, 5.524], [10.129, 0.573, 5.701], [1.103, 7.087, 10.575], [3.575, 5.255, 8.453], [0.416, 9.106, 7.125], [6.071, 2.773, 12.375], [7.108, 8.424, 6.704], [5.317, 5.146, 11.835], [5.492, 5.781, 6.338], [1.964, 9.177, 6.575], [7.324, 9.275, 10.67], [2.703, 0.964, 12.792], [1.657, 3.068, 8.34], [7.347, 8.009, 8.264], [1.911, 3.63, 11.398], [7.244, 6.708, 10.682], [6.373, 9.893, 6.545], [3.349, 0.423, 10.128], [1.967, 5.178, 11.809], [0.222, 8.501, 10.646], [0.985, 2.749, 5.326], [1.237, 5.369, 5.453], [7.811, 2.191, 10.492], [6.233, 7.219, 6.072], [6.572, 4.59, 6.012], [0.334, 4.105, 6.023], [7.422, 8.905, 13.554], [4.056, 8.538, 16.585], [2.36, 8.078, 21.854], [0.597, 3.145, 23.669], [4.108, 6.965, 22.14], [5.854, 5.558, 21.655], [0.662, 1.51, 20.036], [4.095, 1.46, 20.072], [7.613, 0.338, 23.605], [5.65, 0.269, 19.468], [4.104, 3.149, 23.667], [0.603, 0.336, 23.611], [4.102, 1.714, 22.142], [5.426, 3.612, 18.483], [0.608, 6.962, 22.147], [9.293, 5.332, 19.475], [7.6, 3.148, 23.664], [7.685, 6.748, 19.873], [5.171, 9.131, 12.234], [0.883, 9.468, 19.188], [4.391, 4.29, 16.027], [9.351, 4.298, 23.242], [9.864, 1.322, 17.865], [6.044, 5.146, 19.533], [2.347, 0.301, 21.657], [9.487, 0.17, 19.42], [4.154, 6.393, 19.985], [3.87, 3.027, 17.312], [2.35, 4.297, 23.242], [2.384, 0.372, 19.549], [5.852, 2.829, 21.847], [10.42, 5.173, 16.265], [4.101, 5.589, 23.608], [0.598, 1.711, 22.14], [4.115, 8.397, 23.669], [7.644, 7.677, 17.85], [0.535, 6.846, 20.025], [5.854, 4.299, 23.236], [7.608, 8.398, 23.666], [5.859, 8.081, 21.845], [4.21, 10.458, 16.048], [9.545, 3.947, 17.727], [9.352, 5.558, 21.661], [2.221, 5.534, 19.612], [0.532, 4.293, 19.762], [9.362, 9.55, 23.238], [9.362, 8.079, 21.853], [9.372, 6.441, 17.696], [2.307, 7.183, 18.332], [3.854, 9.46, 19.492], [0.613, 8.394, 23.674], [7.74, 4.143, 19.673], [4.376, 7.836, 18.421], [0.746, 2.86, 18.306], [7.604, 1.714, 22.136], [5.861, 9.547, 23.237], [6.137, 9.018, 18.545], [5.04, 1.054, 17.564], [5.856, 0.305, 21.655], [7.6, 5.59, 23.614], [7.608, 6.964, 22.141], [4.105, 0.338, 23.61], [2.35, 2.826, 21.857], [9.357, 0.304, 21.65], [2.345, 5.553, 21.658], [2.256, 1.416, 17.832], [3.276, 7.199, 12.376], [2.802, 3.844, 18.835], [7.555, 0.99, 19.729], [0.602, 5.586, 23.619], [2.36, 9.547, 23.242], [3.384, 1.789, 15.333], [9.351, 2.832, 21.848], [5.875, 6.461, 17.963], [10.468, 9.439, 15.928], [3.216, 1.146, 11.423], [5.824, 10.491, 14.989], [0.669, 6.66, 15.202], [4.012, 8.38, 11.711], [8.828, 9.237, 18.248], [7.28, 7.555, 14.388], [3.522, 6.346, 14.932], [10.076, 6.299, 12.849], [1.153, 7.957, 19.119], [7.596, 7.655, 15.849], [0.837, 3.108, 12.485], [7.563, 2.438, 16.998], [2.409, 10.07, 15.012], [1.455, 4.098, 16.748]]}, "structure_after_r2SCAN": {"cell_angstrom": [10.5, 10.5, 29.0], "elements": "Si O Si O O O O O O Si O O Si O O O Si O O O Si O O O Si O O O O O Si O Si Si Si Si Si Si O O O O O Si Si O O O Si O O Si O Si Si O O Si O Si O O O O Si O O O O O Si O O O O Hf O O O O Hf O O Hf O Hf Hf O O O O O Hf O Hf O Hf O Hf Hf Hf O Hf O Hf O Hf O Hf O O Hf O O Hf O Hf O O O O O O Hf Hf Hf Hf O O O O Hf O O O O O O O O O Hf O O O Ra Be O O Be O Be Ra Ra Be O O Ra O O", "tags": "1101011001111011100000001111101011110001110010010010100110011011100100011222211212221212111121121112121222112221121122111211122112222222111122121111111111111111", "positions_angstrom": [[7.715, 2.638, 11.937], [8.36, 0.304, 15.124], [9.562, 9.841, 6.613], [7.155, 6.25, 13.296], [8.583, 8.67, 6.005], [7.918, 4.301, 11.774], [9.926, 3.667, 14.619], [3.155, 3.699, 8.168], [9.185, 4.072, 5.909], [2.649, 6.521, 11.049], [1.088, 9.469, 9.894], [10.266, 8.536, 12.157], [7.871, 7.854, 9.777], [2.905, 9.26, 7.901], [3.362, 8.211, 10.257], [5.594, 3.321, 9.862], [2.678, 9.505, 9.504], [1.441, 1.63, 7.604], [7.373, 2.01, 6.088], [2.531, 6.176, 7.618], [7.741, 3.559, 6.54], [5.068, 5.57, 7.898], [2.299, 7.861, 5.678], [6.284, 1.317, 8.359], [10.354, 2.464, 13.618], [1.405, 3.106, 9.96], [9.47, 7.816, 9.714], [3.541, 2.878, 11.495], [7.1, 0.402, 12.657], [8.574, 0.166, 7.63], [6.716, 9.446, 12.022], [7.752, 3.458, 8.195], [2.276, 0.734, 14.232], [6.872, 2.551, 9.214], [5.096, 3.475, 11.395], [7.209, 10.298, 14.209], [7.122, 0.737, 7.103], [2.515, 6.272, 6.001], [0.587, 4.054, 7.624], [0.689, 1.272, 14.362], [8.96, 2.144, 12.838], [3.502, 5.613, 9.99], [2.121, 0.061, 5.7], [1.067, 1.28, 6.035], [6.884, 5.589, 11.872], [4.037, 5.784, 5.524], [10.129, 0.573, 5.701], [1.139, 6.936, 10.616], [3.575, 5.255, 8.453], [0.416, 9.106, 7.125], [6.102, 2.627, 12.349], [7.108, 8.424, 6.704], [5.343, 5.021, 11.836], [5.492, 5.781, 6.338], [1.964, 9.177, 6.575], [7.442, 9.158, 10.638], [2.691, 0.734, 12.702], [1.657, 3.068, 8.34], [7.347, 8.009, 8.264], [1.974, 3.536, 11.415], [7.251, 6.563, 10.607], [6.373, 9.893, 6.545], [3.32, 0.372, 10.057], [2.102, 5.066, 11.879], [0.222, 8.329, 10.66], [0.985, 2.749, 5.326], [1.237, 5.369, 5.453], [7.826, 2.059, 10.426], [6.233, 7.219, 6.072], [6.572, 4.59, 6.012], [0.334, 4.105, 6.023], [7.37, 8.754, 13.468], [4.115, 8.155, 16.434], [2.404, 7.54, 21.703], [0.641, 2.606, 23.518], [4.153, 6.426, 21.99], [5.899, 5.019, 21.504], [0.722, 1.014, 19.894], [4.124, 0.952, 19.94], [7.658, -0.201, 23.455], [5.693, -0.189, 19.298], [4.149, 2.61, 23.516], [0.648, -0.203, 23.461], [4.147, 1.175, 21.991], [5.389, 3.207, 18.381], [0.653, 6.423, 21.996], [9.343, 4.842, 19.324], [7.645, 2.609, 23.514], [7.738, 6.263, 19.753], [5.179, 9.164, 12.029], [0.934, 8.965, 19.024], [4.474, 3.93, 15.919], [9.396, 3.759, 23.091], [9.914, 0.868, 17.728], [6.075, 4.713, 19.377], [2.392, -0.237, 21.506], [9.534, -0.289, 19.253], [4.203, 5.914, 19.832], [3.862, 2.646, 17.13], [2.395, 3.758, 23.091], [2.424, -0.142, 19.392], [5.897, 2.29, 21.696], [10.547, 4.773, 16.187], [4.146, 5.05, 23.457], [0.643, 1.172, 21.989], [4.16, 7.858, 23.518], [7.708, 7.244, 17.711], [0.588, 6.353, 19.864], [5.898, 3.76, 23.085], [7.653, 7.859, 23.516], [5.904, 7.543, 21.694], [4.161, 10.093, 15.958], [9.677, 3.514, 17.617], [9.396, 5.019, 21.51], [2.27, 5.039, 19.464], [0.58, 3.802, 19.667], [9.406, 9.011, 23.087], [9.407, 7.54, 21.702], [9.39, 5.986, 17.556], [2.362, 6.681, 18.159], [3.906, 8.968, 19.339], [0.658, 7.856, 23.523], [7.768, 3.678, 19.45], [4.427, 7.379, 18.236], [0.804, 2.379, 18.184], [7.649, 1.175, 21.985], [5.906, 9.008, 23.086], [6.192, 8.548, 18.428], [5.079, 0.634, 17.449], [5.901, -0.234, 21.504], [7.644, 5.051, 23.463], [7.653, 6.426, 21.99], [4.15, -0.201, 23.459], [2.394, 2.287, 21.706], [9.402, -0.234, 21.5], [2.39, 5.014, 21.508], [2.315, 0.905, 17.681], [3.38, 7.143, 12.365], [2.808, 3.328, 18.735], [7.603, 0.514, 19.61], [0.647, 5.048, 23.468], [2.405, 9.008, 23.091], [3.359, 1.455, 15.238], [9.395, 2.293, 21.698], [5.94, 6.023, 17.796], [10.35, 9.095, 15.703], [3.252, 1.023, 11.384], [5.747, 10.243, 14.866], [0.713, 6.276, 15.135], [4.037, 8.325, 11.65], [8.893, 8.77, 18.123], [7.325, 7.395, 14.282], [3.458, 5.966, 14.816], [10.098, 5.986, 12.764], [1.192, 7.458, 18.932], [7.713, 7.44, 15.727], [0.906, 2.995, 12.488], [7.546, 2.15, 16.982], [2.378, 9.738, 14.879], [1.585, 3.637, 16.611]]}, "run_times": ["melt and quench of 2 cells with the learned potential PET-MAD, 64 runs (160 atoms): 2,158 to 6,108 s each on 4 vCPUs (AMD EPYC, Intel Xeon).", "r²SCAN relaxation, 128 runs (160 atoms): 242 to 1,417 s each on 16 vCPUs (AMD EPYC, Intel Xeon).", "HSE06 single point, 4 runs (160 atoms): 644 to 973 s each on 16 vCPUs (AMD EPYC, Intel Xeon)."]}